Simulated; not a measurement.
{"formula": "Sr3In7Ga2", "space_group": "Cmmm", "property": "relaxed structure and formation energy", "method": {"name": "r²SCAN", "program": "dft", "known_error": "On alloys and other crystals with few anions or none in our tests, it missed measured formation enthalpies by 0.05 eV per atom and volumes by 1.5% on average. Its competing phases and elements may have used any of our builds. Put on one zero, their energies agreed within 0.13 meV per atom in nine of ten, but about one magnetic run in fifty ended in another state."}, "notes": ["The hull is built from a list of measured and predicted phases of these elements, in the same method. Most of those were relaxed by a learned potential and then loosely by DFT, which in a few left the potential's cell as it was.", "The states at the Fermi level are averaged over about 0.1 eV.", "A label such as Sr1 counts that element's sites, in the structure's order.", "The formation energy is relative to fcc Sr (ferromagnetic in r²SCAN, unlike the real metal; the moments lower that metal by about 8 meV per Sr atom), tetragonal In and α-Ga.", "Our list of phases has no other structure of this formula, so none was compared."], "values": {"formation_energy_eV_per_atom": -0.423, "energy_above_hull_meV_per_atom": 80, "cohesive_energy_eV_per_atom": 2.74, "band_gap_eV": 0.0, "states_at_fermi_level_per_eV_per_atom": 0.42, "unenhanced_sommerfeld_coefficient_mJ_per_K2_per_mol_of_atoms": 0.99, "density_g_per_cm3": 5.99, "volume_Å3_per_atom": 27.87, "magnetic_order": "none", "dimensions_of_bonding": 3, "is_polar": false, "nearest_neighbours_Å": {"In–Ga": 2.68, "Sr–In": 3.35, "Sr–Ga": 3.6}, "neighbours": {"Sr1": "12 In (4 at 3.35, 4 at 3.42 and 4 at 3.43 Å) [cuboctahedron]", "Sr2": "4 Ga at 3.60 Å and 10 In at 3.61 to 3.77 Å", "In1": "4 Sr at 3.35 Å and 8 In (4 at 3.42 and 4 at 3.43 Å) [cuboctahedron]", "In2": "1 Ga at 2.68 Å, 2 In at 2.77 Å and 6 Sr (4 at 3.61 and 2 at 3.63 Å)", "In3 and In4": "2 Ga at 2.84 to 2.86 Å (112 to 113° apart), 6 In at 3.35 to 3.43 Å and 4 Sr at 3.42 to 3.77 Å [distorted cuboctahedron]", "Ga": "5 In (1 at 2.68, 2 at 2.84 and 2 at 2.86 Å) and 4 Sr at 3.60 Å"}, "lowest_mixture_of_other_formulas": [{"formula": "SrIn4", "space_group": "I4/mmm", "share_of_atoms": 0.417, "formation_energy_eV_per_atom": -0.407, "structure_is_from": "the Materials Project"}, {"formula": "SrIn2", "space_group": "P6_3/mmc", "share_of_atoms": 0.375, "formation_energy_eV_per_atom": -0.621, "structure_is_from": "the Materials Project"}, {"formula": "SrGa4", "space_group": "I4/mmm", "share_of_atoms": 0.208, "formation_energy_eV_per_atom": -0.479, "structure_is_from": "the Materials Project"}], "energy_above_that_mixture_meV_per_atom": 80}, "structure": {"cell": {"a": 4.763, "b": 29.793, "c": 4.714}, "sites": [["Sr", "2a", 0, 0, 0], ["Sr", "4j", 0, 0.319, 0.5], ["In", "2c", 0.5, 0, 0.5], ["In", "4i", 0, 0.2262, 0], ["In", "4i", 0, 0.4169, 0], ["In", "4j", 0, 0.083, 0.5], ["Ga", "4i", 0, 0.1364, 0]], "relaxed_in": "r²SCAN", "before_relaxation": {"source": "a calculated one from the Alexandria database", "space_group": "P2/m", "cell": {"a": 4.848, "b": 4.659, "c": 15.374, "beta": 99.05}, "sites": [["Sr", "1a", 0, 0, 0], ["Sr", "2n", 0.3229, 0.5, 0.6416], ["In", "1e", 0.5, 0.5, 0], ["In", "2m", 0.2257, 0, 0.4522], ["In", "2m", 0.4211, 0, 0.8343], ["In", "2n", 0.0795, 0.5, 0.1659], ["Ga", "2m", 0.131, 0, 0.2734]]}}, "notes_on_the_results": {"notes": ["DFT reaches this structure both by itself and after a learned potential has taken the relaxation's first steps. No distortion of lower symmetry was looked for, except any that an order of spins or orbitals brings, so the crystal may be unstable against one.", "The crystal's relaxation began in space group P2/m with 12 atoms in the primitive cell, and ended within 0.03 Å of the higher symmetry of space group Cmmm.", "No moments survive from a start with parallel spins."]}, "run_times": {"relaxation_and_ground_state": ["The learned potential PET-MAD, first guess at the structure, which DFT may not use (12 atoms): 12 s on 4 vCPUs (AMD EPYC).", "r²SCAN single point, 3 runs (12 atoms): from 11 s (96 k-points, light settings) to 19 s (32 k-points, spin-polarised) on 4 vCPUs (AMD EPYC), summing to 48 s.", "r²SCAN single point (12 atoms, 96 k-points, spin-polarised, light settings): 10 s on 16 vCPUs (AMD EPYC).", "r²SCAN relaxation, 4 runs (12 atoms): from 9 s (50 k-points, 5 steps) to 20 s (288 k-points, 4 steps) on 16 vCPUs (AMD EPYC), summing to 60 s.", "r²SCAN single point with band energies (12 atoms, 140 k-points, bands at 209 k-points): 12 s on 16 vCPUs (AMD EPYC).", "Together these used 26 vCPU-minutes."]}}